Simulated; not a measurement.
{"formula": "Ba(BF4)3", "space_group": "P6_3/m", "property": "surface energy and work function", "of": {"face": "(1 0 -1 1)", "termination": "half a plane of F, with half a plane of F at 0.24 Å, F (out of BF) at 0.69 Å, B (out of BF) at 1.12 Å, half a plane of F at 1.51 Å, B at 1.65 Å, half a plane of F at 1.79 Å and 3 F at 2.03 Å beneath it as cut"}, "method": {"name": "r²SCAN on a slab", "program": "dft", "known_error": "In our r²SCAN tests on four faces of Fe and Ni, work functions were 0.25 to 1.0 eV too low, and Fe's mean surface energy matched measurement; other magnets' are untested."}, "notes": ["The slab was started in the crystal's magnetic order, and no other was tried at the face.", "The surface stress is rough: in our test on one face of a metal, it went from 0.8 to 1.9 N/m with the mesh and the thickness.", "The cut isn't flat, but goes round some atoms.", "The cut breaks 6.2 Ba–F (2.73 Å) bonds per nm², for the two new faces together.", "The slab is bare and stoichiometric. A learned potential (PET-OMat) chose its cut and starting positions, from which r²SCAN relaxed it, with its middle held. A reconstruction may have been missed, and no other thickness was tried.", "The remaining notes are on the crystal's structure and ground state.", "r²SCAN can give a metal moments that are too large, or that the real one lacks, and can choose the wrong order."], "caution": "Some of these results are doubtful; see the notes after them.", "values": {"surface_energy_J_per_m2": 0.1, "work_function_eV": 10.08, "tensile_surface_stress_averaged_over_directions_N_per_m": 0.2, "outer_atoms_move_out_from_slab_middle_A": {"F": -0.41}}, "structure": {"cell": {"a": 9.37, "c": 6.463}, "sites": [["Ba", "2c", "1/3", "2/3", 0.25], ["B", "6h", 0.3957, 0.1012, 0.25], ["F", "6h", 0.0073, 0.4645, 0.25], ["F", "6h", 0.225, 0.0154, 0.25], ["F", "12i", 0.2014, 0.7499, 0.573]], "relaxed_in": "r²SCAN", "starting_structure": "a calculated one from the Alexandria database", "slab": {"atoms": 96, "thickness_A": 15.2, "surface_cell": {"a": 9.37, "b": 11.38, "gamma": 65.7}}}, "ground_state": {"method": "r²SCAN", "program": "dft", "energy_above_hull_meV_per_atom": 65, "magnetic_order": "ferromagnetic", "kind_of_order_is_decided_in_this_method": false}, "notes_on_the_results": {"notes": ["The work function lies outside the usual range, so it may be wrong.", "Relaxing moves F atoms by up to 1.5 Å, so the values are of a face that has rearranged, and may no longer end as it was cut.", "The surface energy is so low that long-range dispersion forces, which r²SCAN lacks, may add much to it.", "The atoms of so soft a crystal can stay where the learned potential left them, with forces under the limit, so the outer atoms' moves are unsure.", "Another cut of this face, which the learned potential puts about as low or lower, wasn't calculated to the end or failed a check.", "The remaining notes are on the crystal's structure and ground state.", "The magnetic order is undecided, since a rougher run with opposed spins, which are slight within the atomic spheres, ended near or below parallel spins and wasn't followed up.", "The ground state's Fermi level lies less than 0.1 eV below a gap of about 9.3 eV, with 2 holes between them for every 32 atoms. The crystal's carriers and moments are those of holes in its anions' p bands. A functional without exact exchange spreads such holes too far, and so can a hybrid on the same symmetric structure. A real crystal would probably trap them, on single anions or in bonds between two, and not be a magnetic metal."]}, "run_times": {"this_property": ["The learned potential PET-OMat, first guess at the structure, which DFT may not use (32 atoms): 13 s on 4 vCPUs (AMD EPYC).", "The learned potential PET-OMat, screening and relaxations of candidate slabs, 4 runs: from 4.0 min (at most 96 atoms, 1 face) to 13 min (at most 200 atoms, 7 faces) on 16 vCPUs (AMD EPYC), summing to 28 min.", "r²SCAN relaxation in a fixed cell, 5 runs (spin-polarised, cell with vacuum): from 9.4 min (64 atoms, 24 k-points, 22 steps) to 25 min (96 atoms, 16 k-points, 19 steps) on 16 vCPUs (Intel Xeon), summing to 79 min.", "r²SCAN single point, 8 runs (spin-polarised): from 2.2 min (32 atoms, 432 k-points) to 12 min (64 atoms, 54 k-points, cell with vacuum) on 16 vCPUs (Intel Xeon), summing to 46 min.", "Together these used 41 vCPU-hours.", "These runs were for 5 cuts of its faces together."]}}